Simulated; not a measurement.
{"material": "amorphous SiO₂/largely crystalline HfO₂ with an oxide layer of Ta", "family": "dipole layers between amorphous silica and largely crystalline hafnia", "design": {"dopant": "Ta", "codopant": null, "share": 50}, "added_cations_1e14_per_cm2": {"Ta": 7.26}, "method": "Learned potentials made this structure. NEP89 quenched the two films, and PET-MAD relaxed them, and then, with every mass set to 25 u, melted the middle of the stack at 5000 K, held it at 3200 K for 4.5 ps, cooled it to 1400 K in 9 ps and then to 100 K, and relaxed it. r²SCAN at 500 eV (PAW, Γ point, dipole correction) then relaxed it for up to 12 steps, towards 0.12 eV/Å. Atoms tagged 0 stayed where the potentials put them, and those tagged 2 moved as one body. The undoped stacks' and crystalline oxides' values were calculated beforehand in the DFT code, with the same PAW files. A threshold shift is the vacuum step of a blank, which is the same stack with a layer of HfO₂, less this stack's.", "check_against_measurements": "This method missed its check: for six elements, differences between mean shifts were 0.32 V off, where 0.25 was allowed and predicting no change gives 0.44. That supports a large change's direction, and not its size. The other quantities are unchecked.", "limits": "There is no silicon channel, gate metal or fixed charge, and the layer was put at the interface by hand. The potentials have no explicit long-range electrostatics. PET-MAD's energies favour large dipoles more than r²SCAN's do, so it probably exaggerates differences between layers. The slab's free faces can set its gap. The melt's height is fixed by an assumed volume for each oxide, which the added thickness mostly repeats.", "note": "This is one small glass. Its step scatters from glass to glass by 0.6 to 1.2 V, depending on the layer, so only the mean of many is a prediction. A state's shares are as the DFT code divides it among the atoms, and another division would give other shares.", "zero_of_the_shifts": "The blank only adds HfO₂ to HfO₂, which should shift nothing, yet its vacuum step lies 0.26 ± 0.05 V from that of the stack with no layer, for an unknown cause. So the zero of these shifts is unsure by about that much, and those from the blank were mostly more negative than the measured ones. This layer's mean shift is negative from the blank and positive from the stack with no layer, so the calculation doesn't show which way it moves a threshold.", "threshold_shift_of_all_cells_V": {"mean": -0.119, "standard_error": 0.067, "cells": 127, "mean_from_the_stack_with_no_layer": 0.142}, "r2SCAN": {"vacuum_step_hafnia_less_silica_eV": -1.655, "slab_gap_eV": 3.804, "highest_filled_state_shares": {"O": 0.95, "Si": 0.01, "Hf": 0.02, "Ta": 0.02}, "lowest_empty_state_shares": {"O": 0.37, "Si": 0.0, "Hf": 0.1, "Ta": 0.53}, "threshold_shift_V": 0.771, "largest_force_left_eV_per_angstrom": 1.438, "dopants": {"Ta": {"effective_coordination_number": 5.09, "oxygen_bond_angstrom": 1.936, "share_of_its_oxygens_on_Si": 0.1, "share_of_its_oxygens_on_Hf": 0.65}}, "Si_O_Si_bridges": 46, "oxygens_on_one_Si": 4, "O_O_bonds": 0}, "structure_from_the_learned_potentials": {"cell_angstrom": [10.5, 10.5, 30.0], "elements": "O Si O O O O Si O O O Si O O Si O O Si Si Si O O Si O O O Si Si O Si O O O Si O O Si Si O O Si O Si O Si O O O O Si Si O O Si O O Si O O Si O O O O O O O Si O O O Si O O O Hf O O O O O Hf O O Hf O O Hf O O O Hf O O O Hf O O O Hf O Hf O O O O O O O O O O O Hf O O Hf Hf Hf O O Hf O O Hf Hf Hf Hf Hf Hf Hf O O O Hf Hf Hf O O O O O O Hf O O O O O Ta O O O Ta O O O Ta O O Ta O Ta O Ta O O O O O Ta O Ta", "tags": "0100100010110011011101001011001101001001100010000001001000010111011011111122122211121122122121122121112221121222221121222221212221111111211112121111111111111111111111111111", "positions_angstrom": [[7.891, 5.193, 6.511], [9.373, 1.77, 10.549], [6.822, 0.282, 8.241], [1.609, 0.13, 8.191], [1.749, 2.072, 10.421], [0.536, 1.276, 6.07], [8.693, 3.921, 7.175], [8.406, 7.182, 8.212], [3.624, 8.37, 12.046], [0.491, 7.145, 8.104], [8.869, 4.65, 10.281], [7.837, 1.72, 10.052], [2.058, 3.404, 5.561], [9.74, 7.282, 9.151], [9.67, 6.094, 10.302], [7.134, 8.914, 10.024], [4.563, 2.6, 8.45], [2.195, 7.71, 11.599], [2.363, 5.079, 13.271], [7.326, 4.82, 10.689], [5.439, 8.671, 7.944], [9.999, 9.35, 11.348], [3.94, 5.146, 5.422], [1.858, 6.798, 5.832], [2.509, 4.746, 9.712], [4.308, 0.776, 6.121], [6.056, 5.637, 11.266], [0.977, 8.811, 11.814], [6.03, 9.64, 9.094], [7.02, 7.79, 6.038], [6.073, 9.476, 12.327], [3.762, 0.267, 12.668], [7.302, 1.797, 8.507], [9.874, 8.742, 9.842], [4.41, 7.724, 5.676], [0.564, 7.515, 6.508], [7.187, 8.542, 11.601], [9.622, 7.086, 5.88], [4.414, 2.258, 5.372], [2.726, 3.4, 10.617], [9.824, 0.497, 11.498], [1.221, 1.483, 8.994], [6.127, 2.892, 8.547], [3.434, 6.524, 6.158], [5.618, 4.868, 12.613], [3.928, 3.719, 7.495], [5.436, 10.142, 5.764], [4.317, 1.161, 7.712], [8.194, 6.815, 6.632], [3.628, 3.622, 5.906], [8.135, 2.38, 7.223], [1.813, 6.395, 12.464], [0.884, 2.815, 6.49], [3.536, 6.479, 7.768], [10.126, 1.417, 9.165], [1.424, 10.497, 6.569], [8.848, 4.271, 8.736], [2.868, 0.084, 5.833], [5.616, 8.594, 6.327], [9.57, 3.344, 11.048], [0.703, 9.109, 6.251], [6.678, 7.04, 11.785], [2.65, 3.867, 12.172], [4.804, 10.029, 10.152], [10.112, 3.799, 6.402], [4.085, 2.742, 9.992], [3.388, 6.089, 9.369], [1.507, 2.741, 8.006], [4.852, 5.893, 10.154], [8.699, 8.764, 12.161], [4.56, 9.682, 11.744], [2.518, 7.293, 10.059], [6.489, 8.534, 20.453], [6.794, 0.854, 20.983], [10.125, 0.59, 23.098], [8.377, 9.974, 22.812], [1.367, 0.927, 19.058], [6.625, 9.652, 24.623], [8.376, 7.25, 22.619], [8.372, 2.001, 22.612], [3.818, 7.439, 16.7], [6.578, 9.516, 17.289], [4.181, 8.292, 18.485], [4.874, 8.505, 24.2], [9.987, 6.039, 20.982], [8.466, 0.906, 18.983], [1.373, 8.506, 24.204], [1.373, 4.728, 22.814], [3.212, 8.693, 20.802], [4.874, 9.975, 22.809], [8.374, 3.252, 24.198], [8.459, 3.679, 19.024], [8.375, 4.726, 22.812], [8.594, 0.342, 15.056], [8.385, 7.498, 20.492], [3.125, 1.959, 24.568], [3.129, 7.211, 24.576], [10.024, 5.091, 17.012], [6.624, 5.839, 23.103], [1.417, 8.903, 18.97], [10.203, 10.081, 19.272], [10.399, 10.217, 17.154], [4.872, 4.727, 22.813], [6.621, 7.211, 24.571], [6.623, 1.96, 24.566], [3.07, 6.09, 20.857], [10.139, 0.899, 20.952], [4.87, 7.252, 22.616], [3.09, 0.972, 20.931], [4.872, 2.001, 22.612], [10.12, 1.958, 24.571], [1.374, 9.976, 22.811], [3.124, 0.59, 23.097], [1.371, 7.254, 22.622], [5.335, 2.99, 18.578], [8.402, 2.228, 20.525], [8.376, 8.504, 24.202], [1.226, 4.193, 16.378], [3.123, 9.652, 24.624], [1.37, 2.003, 22.614], [4.873, 3.252, 24.198], [10.126, 9.651, 24.627], [10.121, 7.209, 24.58], [1.435, 7.637, 20.568], [10.124, 5.842, 23.106], [1.399, 2.282, 20.461], [1.372, 3.254, 24.2], [6.626, 0.589, 23.096], [3.123, 5.842, 23.105], [6.909, 10.085, 19.213], [8.555, 8.867, 19.019], [5.31, 6.748, 15.645], [6.593, 3.327, 20.743], [6.622, 4.74, 19.227], [4.762, 7.393, 20.388], [4.977, 2.052, 20.466], [6.623, 4.4, 24.626], [6.575, 6.074, 20.846], [3.614, 0.844, 17.54], [1.056, 3.761, 18.722], [3.055, 3.617, 17.348], [10.123, 4.399, 24.628], [3.07, 10.162, 19.175], [3.122, 4.4, 24.628], [1.345, 4.586, 14.454], [3.133, 8.914, 15.602], [0.327, 2.392, 16.076], [8.502, 6.132, 18.994], [6.803, 10.488, 15.771], [3.651, 5.563, 14.088], [5.021, 0.305, 19.451], [4.66, 5.696, 18.988], [10.402, 0.644, 15.633], [1.21, 6.085, 19.244], [8.379, 7.585, 16.186], [6.291, 1.586, 16.446], [2.841, 4.986, 19.018], [7.511, 5.296, 14.696], [3.172, 3.447, 20.193], [4.47, 2.377, 16.903], [5.154, 3.713, 15.506], [8.272, 5.85, 16.348], [10.172, 3.468, 20.775], [5.528, 5.199, 14.531], [1.334, 0.099, 14.535], [6.797, 5.24, 17.314], [10.175, 8.622, 20.831], [5.315, 10.111, 14.773], [2.54, 5.946, 17.137], [3.33, 0.012, 14.524], [3.555, 1.687, 15.182], [10.005, 4.861, 19.386]]}, "structure_after_r2SCAN": {"cell_angstrom": [10.5, 10.5, 30.0], "elements": "O Si O O O O Si O O O Si O O Si O O Si Si Si O O Si O O O Si Si O Si O O O Si O O Si Si O O Si O Si O Si O O O O Si Si O O Si O O Si O O Si O O O O O O O Si O O O Si O O O Hf O O O O O Hf O O Hf O O Hf O O O Hf O O O Hf O O O Hf O Hf O O O O O O O O O O O Hf O O Hf Hf Hf O O Hf O O Hf Hf Hf Hf Hf Hf Hf O O O Hf Hf Hf O O O O O O Hf O O O O O Ta O O O Ta O O O Ta O O Ta O Ta O Ta O O O O O Ta O Ta", "tags": "0100100010110011011101001011001101001001100010000001001000010111011011111122122211121122122121122121112221121222221121222221212221111111211112121111111111111111111111111111", "positions_angstrom": [[7.891, 5.193, 6.511], [9.369, 1.789, 10.544], [6.822, 0.282, 8.241], [1.609, 0.13, 8.191], [1.749, 2.097, 10.41], [0.536, 1.276, 6.07], [8.693, 3.921, 7.175], [8.406, 7.182, 8.212], [3.684, 8.366, 11.963], [0.491, 7.145, 8.104], [8.866, 4.665, 10.276], [7.835, 1.73, 10.05], [2.058, 3.404, 5.561], [9.74, 7.282, 9.151], [9.676, 6.101, 10.301], [7.138, 8.922, 10.021], [4.563, 2.6, 8.45], [2.227, 7.78, 11.522], [2.35, 5.134, 13.142], [7.319, 4.859, 10.67], [5.439, 8.671, 7.944], [10.012, 9.375, 11.324], [3.94, 5.146, 5.422], [1.858, 6.798, 5.832], [2.524, 4.77, 9.682], [4.308, 0.776, 6.121], [6.054, 5.711, 11.202], [1.007, 8.868, 11.764], [6.03, 9.64, 9.094], [7.02, 7.79, 6.038], [6.08, 9.539, 12.33], [3.62, 0.292, 12.543], [7.302, 1.797, 8.507], [9.866, 8.75, 9.829], [4.41, 7.724, 5.676], [0.564, 7.515, 6.508], [7.188, 8.587, 11.602], [9.622, 7.086, 5.88], [4.414, 2.258, 5.372], [2.739, 3.417, 10.578], [9.832, 0.52, 11.49], [1.221, 1.483, 8.994], [6.127, 2.892, 8.547], [3.434, 6.524, 6.158], [5.53, 4.944, 12.526], [3.928, 3.719, 7.495], [5.436, 10.142, 5.764], [4.317, 1.161, 7.712], [8.194, 6.815, 6.632], [3.628, 3.622, 5.906], [8.135, 2.38, 7.223], [1.835, 6.449, 12.334], [0.884, 2.815, 6.49], [3.536, 6.479, 7.768], [10.125, 1.429, 9.162], [1.424, 10.497, 6.569], [8.848, 4.271, 8.736], [2.868, 0.084, 5.833], [5.616, 8.594, 6.327], [9.55, 3.358, 11.054], [0.703, 9.109, 6.251], [6.683, 7.082, 11.797], [2.719, 3.913, 12.11], [4.826, 10.073, 10.143], [10.112, 3.799, 6.402], [4.093, 2.742, 9.985], [3.382, 6.123, 9.35], [1.507, 2.741, 8.006], [4.862, 5.96, 10.101], [8.705, 8.809, 12.145], [4.55, 9.733, 11.733], [2.517, 7.358, 9.98], [6.194, 8.857, 19.882], [6.456, 1.123, 20.425], [9.872, 0.845, 22.539], [8.125, 10.229, 22.252], [1.167, 1.229, 18.439], [6.373, 9.907, 24.064], [8.123, 7.505, 22.06], [8.12, 2.255, 22.053], [3.563, 7.54, 16.114], [6.356, 9.506, 16.908], [3.859, 8.506, 17.87], [4.622, 8.759, 23.641], [9.651, 6.266, 20.452], [8.189, 1.278, 18.465], [1.121, 8.761, 23.645], [1.121, 4.982, 22.255], [3.011, 8.997, 20.19], [4.621, 10.23, 22.25], [8.121, 3.506, 23.639], [8.142, 4.131, 18.536], [8.122, 4.98, 22.253], [8.281, 0.59, 14.51], [8.139, 7.793, 19.932], [2.873, 2.214, 24.008], [2.876, 7.465, 24.017], [9.891, 5.377, 16.613], [6.372, 6.094, 22.544], [1.147, 9.192, 18.417], [9.959, 10.374, 18.754], [10.017, 10.442, 16.674], [4.62, 4.982, 22.253], [6.368, 7.466, 24.012], [6.371, 2.214, 24.006], [2.849, 6.378, 20.335], [9.924, 1.165, 20.401], [4.618, 7.506, 22.057], [2.849, 1.195, 20.357], [4.62, 2.255, 22.053], [9.868, 2.213, 24.012], [1.121, 10.23, 22.252], [2.871, 0.845, 22.538], [1.118, 7.508, 22.062], [5.072, 3.309, 18.086], [8.123, 2.583, 19.987], [8.123, 8.758, 23.643], [0.996, 4.261, 16.029], [2.87, 9.907, 24.065], [1.118, 2.258, 22.055], [4.62, 3.506, 23.638], [9.873, 9.905, 24.068], [9.869, 7.463, 24.021], [1.237, 7.961, 20.031], [9.871, 6.096, 22.546], [1.148, 2.52, 19.918], [1.12, 3.508, 23.641], [6.374, 0.843, 22.537], [2.87, 6.096, 22.545], [6.627, 10.439, 18.664], [8.283, 9.266, 18.587], [5.214, 7.12, 15.155], [6.319, 3.608, 20.266], [6.211, 4.942, 18.661], [4.535, 7.681, 19.795], [4.683, 2.343, 19.932], [6.371, 4.654, 24.066], [6.38, 6.359, 20.217], [3.241, 0.712, 16.522], [0.848, 4.042, 18.28], [2.794, 3.581, 16.923], [9.871, 4.654, 24.069], [2.815, 10.404, 18.488], [2.87, 4.654, 24.068], [1.198, 4.63, 14.142], [2.741, 8.923, 15.052], [-0.134, 2.616, 15.742], [8.608, 6.689, 18.298], [6.608, 10.465, 15.391], [3.556, 5.637, 14.079], [4.708, 0.77, 18.624], [4.387, 5.977, 18.458], [10.04, 0.893, 15.172], [0.989, 6.374, 18.787], [8.256, 8.081, 15.641], [6.091, 1.542, 16.187], [2.59, 5.244, 18.572], [7.481, 5.564, 14.497], [2.933, 3.699, 19.751], [4.274, 2.487, 16.341], [5.205, 3.933, 15.437], [8.215, 6.399, 16.077], [9.904, 3.706, 20.207], [5.548, 5.418, 14.385], [1.144, 0.49, 14.252], [6.628, 5.879, 16.96], [9.95, 8.872, 20.296], [5.014, 10.187, 14.584], [2.342, 5.994, 16.712], [3.075, 0.266, 14.412], [3.539, 2.135, 14.595], [9.778, 5.179, 18.832]]}, "run_times": ["melt and quench of 2 cells with the learned potential PET-MAD, 64 runs (172 atoms): 2,169 to 5,211 s each on 4 vCPUs (AMD EPYC, Intel Xeon).", "r²SCAN relaxation, 128 runs (172 atoms): 123 to 933 s each on 16 vCPUs (AMD EPYC, Intel Xeon).", "HSE06 single point, 4 runs (172 atoms): 501 to 856 s each on 16 vCPUs (AMD EPYC, Intel Xeon)."]}